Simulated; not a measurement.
{"formula": "Mg3Ir3Si8", "space_group": "F-43m", "property": "surface energy and work function", "of": {"face": "(1 1 0)", "termination": "MgSi2, with 2 Ir at 0.41 Å and 4 Si at 1.26 Å beneath it as cut"}, "method": {"name": "r²SCAN on a slab", "program": "dft", "known_error": "In our r²SCAN tests, work functions were 0.2 eV too low on average and up to 0.7 (37 faces of 16 crystals), and five elements' mean surface energies within 21% of measurement; compounds' are untested."}, "notes": ["The surface stress is rough: in our test on one face of a metal, it went from 0.8 to 1.9 N/m with the mesh and the thickness.", "The cut isn't flat, but goes round some atoms.", "The cut breaks 17.1 Mg–Si (3.05 to 3.13 Å), 11.4 Ir–Si (2.41 Å) and 3.8 Mg–Ir (3.11 Å) bonds per nm², besides 5.7 Mg–Mg (3.47 Å) contacts, for the two new faces together.", "The slab is bare and stoichiometric. A learned potential (PET-OMat) chose its cut and starting positions, from which r²SCAN relaxed it. A reconstruction may have been missed, and no other thickness was tried.", "The values leave out spin–orbit coupling."], "values": {"surface_energy_J_per_m2": 1.47, "work_function_eV": 4.21, "tensile_surface_stress_averaged_over_directions_N_per_m": 0.4, "outer_atoms_move_out_from_slab_middle_A": {"Si": -0.03, "Mg": -0.11}}, "structure": {"cell": {"a": 12.202}, "sites": [["Mg", "4a", 0, 0, 0], ["Mg", "4c", 0.25, 0.25, 0.25], ["Mg", "16e", 0.6495, 0.6495, 0.6495], ["Ir", "24f", 0.2552, 0, 0], ["Si", "16e", 0.4265, 0.4265, 0.4265], ["Si", "48h", 0.18, 0.18, 0.0302]], "relaxed_in": "r²SCAN", "starting_structure": "a calculated one from the Materials Project", "slab": {"atoms": 84, "thickness_A": 12.9, "surface_cell": {"a": 8.63, "b": 12.2, "gamma": 90.0}}}, "ground_state": {"method": "r²SCAN", "program": "dft", "energy_above_hull_meV_per_atom": 3, "magnetic_order": "none"}, "notes_on_the_results": {"notes": ["The remaining notes are on the crystal's structure and ground state.", "The ground state's Fermi level lies about 0.4 eV below a gap of about 0.5 eV, with 2 holes between them for every 28 atoms."]}, "run_times": {"this_property": ["The learned potential PET-OMat, first guess at the structure, which DFT may not use (28 atoms): 14 s on 4 vCPUs (AMD EPYC).", "The learned potential PET-OMat, screening and relaxations of candidate slabs, 4 runs: from 91 s (at most 112 atoms, 1 face) to 4.2 min (at most 112 atoms, 6 faces) on 16 vCPUs, summing to 12 min.", "r²SCAN relaxation in a fixed cell, 5 runs (cell with vacuum): from 49 s (56 atoms, 25 k-points, 5 steps) to 4.4 min (112 atoms, 15 k-points, 7 steps) on 16 vCPUs (AMD EPYC), summing to 11 min.", "r²SCAN single point, 10 runs: from 30 s (56 atoms, 49 k-points, cell with vacuum) to 4.4 min (56 atoms, 308 k-points) on 16 vCPUs (AMD EPYC), summing to 24 min.", "Together these used 13 vCPU-hours.", "These runs were for 5 cuts of its faces together."]}}